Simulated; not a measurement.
{"formula": "CsNa2P", "space_group": "Pmmn", "property": "refractive index and optical absorption", "method": {"name": "r²SCAN+rVV10 by independent particles, moved to HSE06's gap, without excitons, local fields, phonons or spin–orbit coupling", "program": "dft", "known_error": "In our tests on 54 crystals with direct gaps over 1.2 eV, it missed the refractive index measured below the gap by 3% on average, while Abbe numbers were about a quarter too high, and absorption near the edge was often only half the measured."}, "caution": "Some of these results are doubtful; see the notes after them.", "structure": {"origin_choice": 2, "cell": {"a": 4.947, "b": 6.923, "c": 7.295}, "sites": [["Cs", "2a", 0.25, 0.25, 0.0732], ["Na", "4e", 0.25, 0.0366, 0.6045], ["P", "2b", 0.25, 0.75, 0.3142]], "relaxed_in": "r²SCAN+rVV10", "starting_structure": "a calculated one from the Alexandria database"}, "values": {"refractive_index_at_long_wavelengths": 2.5, "electronic_permittivity": 6.25, "refractive_index_at_589_nm": 2.95, "refractive_index_at_589_nm_by_polarisation": {"along a": 2.79, "along b": 2.8, "along c": 3.25}, "birefringence_at_long_wavelengths": 0.195, "birefringence_at_589_nm": 0.461, "abbe_number": null, "onset_of_direct_absorption_at_1_per_μm_eV": 1.26, "onset_above_band_gap_eV": 0.27, "onset_of_direct_absorption_at_10_per_μm_eV": 2.15, "direct_absorption_at_589_nm_per_μm": 9.3, "efficiency_of_an_ideal_solar_cell_0.5_μm_thick_by_direct_absorption_percent": 25.3}, "ground_state": {"method": "r²SCAN+rVV10", "program": "dft", "energy_above_hull_meV_per_atom": 4, "magnetic_order": "none"}, "notes_on_the_results": {"notes": ["Every transition is moved up by 0.25 eV, which makes the least direct gap 1.07 eV, as in HSE06. The band gap in HSE06 is 0.98 eV, and without phonons nothing is absorbed between the two.", "The transition across r²SCAN+rVV10's least direct gap, at Γ, is allowed: its Kane energy 2|p|²/m is 1.14 eV, as a mean over polarisations (3.4 along a, 0.00 along b and 0.00 along c).", "Some polarisation reaches 1 per μm at 1.09 eV, and at 1.44 eV all of them do, a spread of 0.35 eV. By axis, it is first reached at 1.09 eV along a, 1.44 eV along b and 1.34 eV along c.", "Up to 8 eV, the mean ε₂, smoothed by 0.1 eV, has peaks of 9.1 at 3.3 eV and 4.5 at 5.1 eV.", "Light of 589 nm lies above the direct gap, so the index there is the real part of a complex one, which we haven't tested and which can change fast with the wavelength. The mean index rises by 0.2091 from 656 to 486 nm, for an Abbe number of 9.3, which doesn't count, since the crystal absorbs at or near those wavelengths.", "Sunlight (AM1.5G) offers 49.1 mA/cm² above the band gap of 0.98 eV, of which a film 500 nm thick on a mirror, with no reflection at its front, absorbs 39.8 by direct transitions. With only the radiative loss of a perfect absorber with that gap, a film's efficiency would be 25.3%.", "The onsets share the error of HSE06's gap. In our tests on 27 semiconductors to which it gave under 1 eV, HSE06 missed the measured gap by 0.2 eV on average.", "The remaining notes are on the crystal's structure and ground state.", "At its size, the gap in r²SCAN+rVV10 is typically 20 to 40% too narrow, by our tests, and can be under half the real one."]}, "run_times": {"this_property": ["HSE06 single point (8 atoms, 64 k-points): 19 s on 16 vCPUs (Intel Xeon).", "r²SCAN+rVV10 single point with independent-particle optics (8 atoms, 128 k-points, 76 bands, k·p interpolation between the k-points): 44 s on 4 vCPUs (Intel Xeon).", "r²SCAN+rVV10 single point with independent-particle optics (8 atoms, 128 k-points, 1 k-point for the optics, 14 empty bands): 27 s on 4 vCPUs (AMD EPYC).", "Together these used 9.8 vCPU-minutes."]}}